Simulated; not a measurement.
{"formula": "Rh2NiSn", "space_group": "Fm-3m", "property": "Mössbauer parameters", "of": {"nucleus": "119Sn"}, "method": {"name": "r²SCAN", "program": "dft", "known_error": "In our tests its isomer shifts missed 27 measured ones by 0.12 mm/s on average, and its splittings were typically a quarter off, and too large for tin(II)."}, "notes": ["The parameters are for atoms at rest. Velocities are for the γ ray of 23.87 keV. The splitting has the sign of eQVzz, for the excited level's tabulated quadrupole moment Q of −132 mb (Stone, IAEA, INDC(NDS)-0833, 2021).", "The hyperfine field rests on the calculated magnetic order, leaves out its orbital and dipolar parts, and isn't given as a value. At Sb in Pd₂MnSb it was 15% too large (Phys. Rev. C 13, OSTI 7362589).", "The isomer shift is against CaSnO₃ or SnO₂, from the density at the nucleus by a straight line that is fitted to the measured shifts of 27 sites. How well it ranks similar crystals hasn't been tested.", "Spin–orbit coupling is left out, which can move the gradients at and beside Sn. In our tests it moved some heavy elements' by next to nothing, and Bi's in Bi₂Se₃ by over half.", "The gradients are those of the magnetic state, whose order, uneven filling of the orbitals or slight distortion can give a site a gradient or an asymmetry that the structure's symmetry forbids.", "A range runs over a site's atoms, which the magnetic state makes differ.", "The remaining notes are on the crystal's structure and ground state.", "A real form can lie above another if it is made at high pressure or temperature. DFT can also misrank two forms, as r²SCAN puts rutile above anatase, and hcp Co above bcc.", "r²SCAN can give a metal moments that are too large, or that the real one lacks, and can choose the wrong order."], "caution": "The crystal's structure or ground state is in some doubt; see the notes after the results.", "values": {"sites": {"Sn": {"isomer_shift_mm_per_s": 1.32, "quadrupole_splitting_mm_per_s": {"from": 0.15, "to": 0.27}, "Vzz_1e21_V_per_m2": {"from": -3.24, "to": -1.85}, "asymmetry": 0, "Vzz_axis": "along ⟨111⟩ (towards a neighbouring Rh)", "contact_hyperfine_field_T": null}}}, "structure": {"cell": {"a": 6.15}, "sites": [["Rh", "8c", 0.25, 0.25, 0.25], ["Ni", "4a", 0, 0, 0], ["Sn", "4b", 0.5, 0.5, 0.5]], "relaxed_in": "r²SCAN", "starting_structure": "a measured one from the Crystallography Open Database"}, "ground_state": {"method": "r²SCAN", "program": "dft", "energy_above_hull_meV_per_atom": 7, "magnetic_order": "antiferromagnetic"}, "notes_on_the_results": {"notes": ["At Sn the calculation gives a contact hyperfine field of size 0.0 to 3.4 T.", "By Löwdin's projections, Sn's valence shell holds 1.31 s and 2.81 p electrons, of which the p orbital along the axis of Vzz holds 0.94 electrons, and the two across it 0.94 each on average. These counts move charge from anions to cations, so they compare only between sites with like neighbours, and to about 0.03 electron. This imbalance is therefore too small to test an explanation of the gradient. In a few test crystals an s electron was worth about +3.6 mm/s of shift, and a p electron −0.4.", "The structure's symmetry would allow no gradient at Sn, but the magnetic order, or a distortion too slight to be shown, breaks that symmetry.", "The remaining notes are on the crystal's structure and ground state.", "The crystal lies 7 meV per atom above another structure of this formula, one built by analogy with a form of Rh₂FeSn, in space group I4/mmm.", "A non-collinear magnetic order, of which none was calculated, is likely to be lower.", "In its magnetic order, a distortion shifts atoms by up to 0.05 Å, which is averaged out in the structure that is given."]}, "run_times": {"this_property": ["r²SCAN single point with electric field gradients, 2 runs (16 atoms, spin-polarised): 3.4 min (432 k-points) and 8.4 min (968 k-points) on 4 vCPUs (Intel Xeon).", "r²SCAN single point (16 atoms, 432 k-points, spin-polarised): 2.0 min on 4 vCPUs (Intel Xeon).", "Together these used 55 vCPU-minutes."]}}